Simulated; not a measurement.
{"formula": "Ge2VI6", "space_group": "C2/m", "property": "relaxed structure and formation energy", "method": {"name": "r²SCAN+U+rVV10 (U = 1 eV on V)", "program": "our DFT code", "known_error": "On oxides and halides with a U in our tests, it missed measured formation enthalpies by 0.03 eV per atom and volumes by 2% on average. Its competing phases and elements may have used any of our builds. Put on one zero, their energies agreed within 0.13 meV per atom in nine of ten, but about one magnetic run in fifty ended in another state."}, "notes": ["A learned potential took the relaxation's first steps, and DFT finished it. No distortion of lower symmetry was looked for, except any that an order of spins or orbitals brings, so the crystal may be unstable against one.", "The values with spin–orbit coupling rest on a further run, with no atom moved and the spins started along c. All the others leave it out. In our tests on six compounds, our DFT code and VASP differed by 0.01 eV per atom on average in the coupling's effect on the formation energy.", "The hull is built from a list of measured and predicted phases of these elements, in the same method. Most of those were relaxed by a learned potential and then loosely by DFT, which in a few left the potential's cell as it was.", "The energies of the metals with a U, and of O₂, F₂ and Cl₂, each have a shift that is fitted to measured formation enthalpies.", "A label such as I1 counts that element's sites, in the structure's order.", "Our list of phases has no other structure of this formula, so none was compared.", "In our tests on five chlorides and bromides, the gap in r²SCAN with a U was up to 1.5 eV too narrow.", "r²SCAN+U+rVV10 can choose the wrong magnetic order, or give one to a crystal that really has none."], "caution": "Some of these results are doubtful; see the notes after them.", "values": {"formation_energy_eV_per_atom": -0.458, "energy_above_hull_meV_per_atom": 5, "band_gap_eV": 2.07, "gap_is_direct": true, "least_direct_gap_eV": 2.07, "density_g_per_cm3": 5.08, "volume_Å3_per_atom": 34.77, "magnetic_order": "ferromagnetic", "kind_of_order_is_decided_in_this_method": false, "net_moment_μB_per_formula_unit": 3.0, "formation_energy_with_spin_orbit_eV_per_atom": -0.443, "band_gap_with_spin_orbit_eV": 2.01, "dimensions_of_bonding": 2, "is_polar": false, "nearest_neighbours_Å": {"V–I": 2.87, "Ge–I": 2.98}, "neighbours": {"Ge": "6 I (1 at 2.98, 4 at 2.99 and 1 at 3.01 Å) [GeI₆ octahedron]", "V": "6 I (2 at 2.87 and 4 at 2.88 Å) [VI₆ octahedron]", "I1": "1 V at 2.87 Å and 2 Ge at 2.99 Å", "I2": "3 Ge (2 at 2.99 and 1 at 3.01 Å)", "I3": "2 V at 2.88 Å and 1 Ge at 2.98 Å"}, "lowest_mixture_of_other_formulas": [{"formula": "GeI2", "space_group": "P-3m1", "share_of_atoms": 0.667, "formation_energy_eV_per_atom": -0.309}, {"formula": "VI2", "space_group": "P-3m1", "share_of_atoms": 0.333, "formation_energy_eV_per_atom": -0.774, "structure_is_from": "the Materials Project"}], "energy_above_that_mixture_meV_per_atom": 5}, "structure": {"cell": {"a": 18.279, "b": 4.175, "c": 8.442, "beta": 103.68}, "sites": [["Ge", "4i", 0.333, 0, 0.6659], ["V", "2a", 0, 0, 0], ["I", "4i", 0.1618, 0, 0.0778], ["I", "4i", 0.1638, 0, 0.5859], ["I", "4i", 0.5006, 0, 0.7649]], "relaxed_in": "r²SCAN+U+rVV10 (U = 1 eV on V)", "before_relaxation": {"source": "a calculated one from the Alexandria database", "space_group": "C2/m", "cell": {"a": 19.249, "b": 4.219, "c": 9.015, "beta": 107.47}, "sites": [["Ge", "4i", 0.3336, 0, 0.6654], ["V", "2a", 0, 0, 0], ["I", "4i", 0.1549, 0, 0.0884], ["I", "4i", 0.1675, 0, 0.5748], ["I", "4i", 0.4971, 0, 0.7832]]}}, "notes_on_the_results": {"notes": ["Another state ties with parallel spins, which are shown by convention.", "Through its 6 I, Ge shares edges with 4 Ge and 2 V. Through its 6 I, V shares edges with 4 Ge and 2 V.", "The strongest bonds, judged by their lengths, form layers, and the shortest contact between those is I–I at 4.16 Å.", "The formation energy is relative to diamond Ge, V's fitted energy and solid I₂.", "The magnetic order is undecided, since the lowest states are too close to rank with confidence.", "The gap depends on the order: in r²SCAN+U+rVV10 and on the same k-points, another state, with opposed spins and no net moment, has a gap that is 0.18 eV wider.", "Occupations of the d shells' natural orbitals, out of 1 for each spin, with U = 1 eV on V: V, majority 0.99 × 3, 0.20, 0.19 and minority 0.13 × 2, 0.03 × 3.", "The band gap is direct, at the zone-boundary point k = (1, 0, −0.5). Both edges of the gap belong to the majority spin. The conduction bands are as low at the zone-boundary point k = (0, 0, 0.5), to within 0.01 eV. Here k is in the reciprocal axes of the conventional cell."]}, "run_times": {"relaxation_and_ground_state": ["The learned potential PET-OMat, first guess at the structure, which DFT may not use (9 atoms): 10 s on 4 vCPUs (AMD EPYC).", "Our DFT code, r²SCAN+U+rVV10 single point, 6 runs (9 atoms): from 13 s (36 k-points, light settings) to 25 s (48 k-points, spin-polarised, light settings) on 4 vCPUs (Intel Xeon), summing to 2.0 min.", "Our DFT code, r²SCAN+U+rVV10 single point, 14 runs (spin-polarised, light settings): from 5 s (18 atoms, 24 k-points) to 43 s (36 atoms, 32 k-points) on 16 vCPUs, summing to 4.0 min.", "Our DFT code, r²SCAN+U+rVV10 relaxation, 5 runs (spin-polarised): from 25 s (9 atoms, 24 k-points, 7 steps) to 35 s (9 atoms, 36 k-points, 5 steps) on 16 vCPUs (Intel Xeon), summing to 2.6 min.", "Our DFT code, r²SCAN+U+rVV10 single point with band energies, 3 runs (9 atoms, 150 k-points, spin-polarised): from 20 s (bands at 22 k-points) to 43 s (bands at 87 k-points) on 16 vCPUs (Intel Xeon), summing to 85 s.", "Our DFT code, r²SCAN+U+rVV10 single point with band energies (9 atoms, 24 k-points, bands at 15 k-points, spin-polarised): 31 s on 4 vCPUs (Intel Xeon).", "Our DFT code, r²SCAN+U+rVV10+SOC single point with band energies (9 atoms, 24 k-points, bands at 15 k-points): 19 s on 16 vCPUs (Intel Xeon).", "Together these used 2.4 vCPU-hours."]}}